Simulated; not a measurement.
{"formula": "Cs2Pa(BO3)2", "space_group": "R-3m", "property": "refractive index and optical absorption", "method": {"name": "r²SCAN by independent particles, moved to HSE06's gap, without excitons, local fields, phonons or spin–orbit coupling", "program": "our DFT code", "known_error": "We have no test on magnets, and in our tests on 54 other crystals with direct gaps over 1.2 eV, it missed the refractive index measured below the gap by 3% on average."}, "notes": ["Spin–orbit coupling, which is left out, splits a partly filled f shell, and may change the gap and this spectrum markedly.", "The onsets share the error of HSE06's gap. We have no test on such magnets, and in our tests on four magnetic dioxides of actinides HSE06 missed the measured gap by 0.3 eV on average.", "The remaining notes are on the crystal's structure and ground state.", "Few compounds of Pa have been made, so a missing competing phase is likelier than usual.", "A partly filled 5f shell has several states in r²SCAN, and a calculation can end in one that is up to 0.1 eV per atom above the lowest, with another gap and another ranking of the magnetic orders.", "r²SCAN puts the filled 5f levels of protactinium too high and the empty ones too low, so the real gap may be much wider than r²SCAN's, as it was by 1.5 to 2 eV in our tests of three dioxides.", "With spin–orbit coupling a gap in r²SCAN is usually too narrow, so it needn't be nearer the real one than the gap without.", "r²SCAN can choose the wrong magnetic order, or give one to a crystal that really has none."], "caution": "Some of these results are doubtful; see the notes after them.", "values": {"refractive_index_at_long_wavelengths": 1.73, "electronic_permittivity": 2.98, "refractive_index_at_589_nm": 1.75, "refractive_index_at_589_nm_by_polarisation": {"across c": 1.77, "along c": 1.7}, "birefringence_at_long_wavelengths": 0.069, "birefringence_at_589_nm": 0.071, "abbe_number": 41, "onset_of_direct_absorption_at_1_per_μm_eV": 3.7, "onset_above_band_gap_eV": 0.8, "onset_of_direct_absorption_at_10_per_μm_eV": 7.01, "direct_absorption_at_589_nm_per_μm": 0, "efficiency_of_an_ideal_solar_cell_0.5_μm_thick_by_direct_absorption_percent": 1.6}, "structure": {"cell": {"a": 5.626, "c": 20.528}, "sites": [["Cs", "6c", 0, 0, 0.2117], ["Pa", "3a", 0, 0, 0], ["B", "6c", 0, 0, 0.3965], ["O", "18h", 0.1419, 0.8581, 0.6029]], "relaxed_in": "r²SCAN", "starting_structure": "a calculated one from the Alexandria database"}, "ground_state": {"method": "r²SCAN", "program": "our DFT code", "energy_above_hull_meV_per_atom": 8, "magnetic_order": "antiferromagnetic", "kind_of_order_is_decided_in_this_method": false}, "repeats": [{"of": "an absorption spectrum", "report": ["Optical spectrum by independent particles, in VASP with r²SCAN, on the structure that r²SCAN relaxed in our DFT code, without excitons, local fields, phonons or spin–orbit coupling. It takes from our DFT code what the highest bands add to ε₁. VASP's own direct gap at our DFT code's k-point is 1.41 eV, against 1.32 in our DFT code. VASP's spectrum is moved to the first run's gaps in HSE06, which weren't repeated here. VASP's usual k-meshes left some of the spectrum's values unsettled, so they are all from a denser run.", "It gives: Kane energy of the transition across the least direct gap, 0.00 eV; photon energy at which absorption reaches 1 per μm, 3.70 eV; height of the onset of absorption above the band gap, 0.79 eV; absorption coefficient at 589 nm, 0.00 per μm; spread of the onset of absorption between polarisations, 0.36 eV; refractive index at 589 nm, 1.76; birefringence at 589 nm, 0.076; electronic permittivity by independent particles, 3.01; Abbe number, 41.2; long-wave birefringence by independent particles, 0.074; limiting solar efficiency of a film 500 nm thick, 1.5%.", "The order of its spins splits polarisations that the printed crystal makes alike, so we don't rely on its spread of the onsets."]}], "notes_on_the_results": {"notes": ["Every transition is moved up by 1.63 eV, which makes the least direct gap 2.96 eV, as in HSE06. The band gap in HSE06 is 2.91 eV, and without phonons nothing is absorbed between the two.", "The transition across r²SCAN's least direct gap is forbidden or nearly so: its Kane energy 2|p|²/m is under 0.01 eV. No transition at that point up to 3.0 eV higher has a mean Kane energy of 1 eV.", "Direct absorption that is under 1 per μm, but can still matter in a thick piece, begins at the least direct gap of 2.96 eV.", "Some polarisation reaches 1 per μm at 3.42 eV, and at 3.78 eV all of them do, a spread of 0.36 eV. By axis, it is first reached at 3.75 eV across c and 3.42 eV along c. In between, the strongest absorption falls back to 0.59 per μm, at 3.53 eV.", "Up to 10 eV, the mean ε₂, smoothed by 0.1 eV, has peaks of 0.30 at 5.0 eV, 1.3 at 7.5 eV and 3.1 at 8.7 eV.", "Sunlight (AM1.5G) offers 2.4 mA/cm² above the band gap of 2.91 eV, of which a film 500 nm thick on a mirror, with no reflection at its front, absorbs 0.7. With only the radiative loss of a perfect absorber with that gap, a film's efficiency would be 1.6%. That is as uncertain as the absorption near the edge.", "The shift exceeds the gap that it corrects, so the strength of the absorption near the edge is uncertain. Where that absorption is strong, the index is uncertain too, even at long wavelengths. In a magnet one shift for all transitions is crude, and those within an ion's own shell, which colour many such crystals, are missing. With Pa, spin–orbit coupling could lower the edge by anything from almost nothing to about 1.2 eV, and no value from this spectrum is corrected for that. If p, d or f levels of Pa form a band edge, spin–orbit coupling mixes them, which can brighten a weak or forbidden transition, though not one that parity forbids, and can shrink the spread between polarisations. r²SCAN misplaces the f levels of Pa, so the transitions from or to them are unreliable.", "The order of its spins splits polarisations that the given structure makes alike, so the spread of the onsets is unsure, and the birefringence may owe something to that order.", "The remaining notes are on the crystal's structure and ground state.", "The ground state's moments on protactinium are the spins alone, without the orbital moments that spin–orbit coupling brings. The real moments on protactinium, and their order, may be quite different, or they may vanish.", "The magnetic order is undecided, since the lowest states are too close to rank with confidence.", "The gap depends on the order: in r²SCAN and on the same k-points, another state, with a net moment of 1.0 μB per formula unit, has a gap that is 0.15 eV narrower."]}, "run_times": {"this_property": ["Our DFT code, HSE06 single point with band energies, 2 runs (22 atoms, 24 k-points, bands at 6 k-points, spin-polarised): 7.4 to 8.6 min each on 16 vCPUs (Intel Xeon).", "Our DFT code, PBEsol+U single point, 2 runs (22 atoms, 9 k-points, spin-polarised): 19 s each on 4 vCPUs (Intel Xeon).", "Our DFT code, PBEsol+U search for the lowest filling of the orbitals (22 atoms, 9 k-points, spin-polarised, light settings): 10 s on 4 vCPUs (Intel Xeon).", "Our DFT code, r²SCAN single point with independent-particle optics, 2 runs (22 atoms, 128 k-points, spin-polarised): 89 s (1 k-point for the optics, 54 empty bands) and 57 min (100 empty bands, k·p interpolation between the k-points) on 16 vCPUs (Intel Xeon).", "Together these used 20 vCPU-hours."]}}